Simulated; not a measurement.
{"formula": "ErCu3Fe4O12", "space_group": "Im-3", "property": "dielectric response", "method": {"name": "r²SCAN+U (U = 2.5 eV on Fe) finite displacements for the vibrations and the Born charges, by forces and Berry phases, and PBEsol+U (U = 3.5 eV on Fe) perturbation theory for the electronic permittivity, at 0 K, in its magnetic order", "program": "our DFT code", "known_error": "In our tests on magnetic insulators, nearly all with a U, PBEsol's electronic permittivity on its own structures was typically 17% above the measured one (17 crystals, whose mean errors ran from 5 to 40%), and in CrN, where it stood in as it does here, both permittivities were about 35% above those of one measured film, but no tested crystal had 4f in the core."}, "notes": ["The indices and the reflectance, at normal incidence, hold well below the gap and above the vibrations, and the polarisability is by Clausius and Mossotti's relation.", "Tensors have x along a and y in the plane of a and b, and a Born tensor is that of the atom at its site's listed position, with a row for each direction of the field.", "The listed frequencies are harmonic, at Γ and transverse, with each degenerate set given once. Stability away from Γ wasn't calculated.", "The remaining notes are on the crystal's structure and ground state.", "The measured crystal that matches it was made under high pressure, and may be only metastable at normal pressure.", "Er is calculated as trivalent, with its 4f electrons held in the core, so their moment and levels are left out. Its PAW file is pslibrary's, regenerated with an added f projector that was set by agreement with VASP.", "r²SCAN binds monovalent Cu in oxides too weakly against divalent Cu and the metal, by about 0.1 eV for each Cu atom in our test against measurement. So it makes Cu₂O unstable against CuO and Cu, though the real one is stable.", "In our tests on oxides, the gap in r²SCAN with a U missed measured ones by 0.5 eV on average, and was about as often too wide as too narrow.", "r²SCAN+U can choose the wrong magnetic order, or give one to a crystal that really has none."], "caution": "Some of these results are doubtful; see the notes after them.", "structure": {"cell": {"a": 7.353}, "sites": [["Er", "2a", 0, 0, 0], ["Cu", "6b", 0, 0.5, 0.5], ["Fe", "8c", 0.25, 0.25, 0.25], ["O", "24g", 0, 0.1643, 0.3075]], "relaxed_in": "r²SCAN+U (U = 2.5 eV on Fe)", "starting_structure": "a measured one from the Crystallography Open Database"}, "values": {"static_permittivity": 64.3, "electronic_permittivity": 15.6, "ionic_permittivity": 48.7, "refractive_index": 3.95, "principal_refractive_indices": [3.949, 3.949, 3.949], "birefringence": 0.0, "reflectance_below_the_gap": 0.355, "electronic_polarisability_Å3_per_formula_unit": 39.4, "static_permittivity_tensor": [[64.3, 0, 0], [0, 64.3, 0], [0, 0, 64.3]], "electronic_permittivity_tensor": [[15.6, 0, 0], [0, 15.6, 0], [0, 0, 15.6]], "born_charges_e": [{"site": "Er", "mean": 4.24}, {"site": "Cu", "mean": 2.0, "tensor": [[3.35, 0, 0], [0, 1.22, 0], [0, 0, 1.44]]}, {"site": "Fe", "mean": 4.55, "tensor": [[4.55, -0.83, 0.28], [0.28, 4.55, -0.83], [-0.83, 0.28, 4.55]]}, {"site": "O", "mean": -2.37, "tensor": [[-3.07, 0, 0], [0, -1.74, 0.61], [0, 0.92, -2.3]]}], "infrared_active_frequencies_cm-1": [35, 151, 171, 233, 273, 308, 334, 419, 503, 592, 613], "permittivity_that_each_adds": [37.8, 0.54, 0.01, 1.1, 3.7, 0.16, 0.54, 0.76, 3.93, 0.12, 0.01], "other_optical_frequencies_cm-1": [164, 206, 217, 332, 447, 456, 485, 504, 524, 571, 598, 606], "highest_polar_longitudinal_frequency_cm-1": 614}, "ground_state": {"method": "r²SCAN+U", "program": "our DFT code", "energy_above_hull_meV_per_atom": 33, "magnetic_order_without_4f_moments": "antiferromagnetic"}, "notes_on_the_results": {"notes": ["Perturbation theory here doesn't take r²SCAN with spin, so the electronic permittivity is PBEsol+U's, on the same structure. HSE06 gave no electronic permittivity. The response to a field didn't converge with the k-points of our usual mesh, and no finer one was run. So PBEsol stood in for HSE06, with a U of 3.5 eV on Fe. In our tests PBEsol+U's value was 8 to 34% above HSE06's in seven magnets, and 81% in one with a narrow gap, so it doesn't compare well with another crystal's in HSE06.", "Of the 48.7 that the ions add to the mean permittivity, 37.8 comes from the vibration at 35 cm⁻¹ (kinetic energy 66% Er, 12% O, 11% Fe and 10% Cu) and 3.93 from that at 503 cm⁻¹ (86% O). The polar vibrations' mean frequency, weighted by what each adds and taken over inverse squares, is 40 cm⁻¹.", "The lowest optical vibration's kinetic energy is 66% Er, 12% O, 11% Fe and 10% Cu, and the highest one's 89% O.", "With so narrow a gap the electronic permittivity can be far off.", "Whether it has a gap depends on its magnetic state, since it is a metal in at least one other that was tried.", "The structure's symmetry forbids piezoelectricity.", "A comparison in PBEsol, with a U of 3.5 eV on Fe, on the crystal relaxed again, gave no result. One of its runs stopped before its end. That relaxation, and any run in PBEsol with phonons or Berry phases, count in this record's times, but not in its values.", "A separate calculation in HSE06, on the structure that is given, and free to go on to a finer k-mesh, gave a mean electronic permittivity of 7.87. HSE06 was usually the nearer to measurement in our tests on magnets, so this record's electronic permittivity and indices may be too high by more than its known error says. But with so narrow a gap HSE06's can be far off too."]}, "run_times": {"this_property": ["Our DFT code, r²SCAN+U finite-difference Γ-point phonons with their ground state, 2 runs (40 atoms, spin-polarised): 20 min (54 k-points) and 2.6 h (250 k-points) on 16 vCPUs (AMD EPYC).", "Our DFT code, r²SCAN+U single point with Berry-phase polarisation, 9 runs (40 atoms, 5×5×5 k-mesh, spin-polarised): 23 s to 2.2 min each on 16 vCPUs (AMD EPYC), summing to 16 min.", "Our DFT code, HSE06 single point (40 atoms, 3×3×3 k-mesh, spin-polarised): 5.6 min on 16 vCPUs (AMD EPYC).", "Our DFT code, HSE06 DFPT permittivity and Born charges with their ground state (40 atoms, 3×3×3 k-mesh, spin-polarised): 39 min on 32 vCPUs (AMD EPYC).", "Our DFT code, PBEsol+U single point (40 atoms, 3×3×3 k-mesh, spin-polarised): 23 s on 4 vCPUs (AMD EPYC).", "Our DFT code, PBEsol+U single point, 3 runs (40 atoms, spin-polarised): from 15 s (5×5×5 k-mesh) to 19 s (128 k-points) on 16 vCPUs (AMD EPYC), summing to 50 s.", "Our DFT code, PBEsol+U single point with band energies, 4 runs (40 atoms, 5×5×5 k-mesh, spin-polarised): from 27 s (bands at 19 k-points) to 46 s (bands at 37 k-points) on 16 vCPUs (AMD EPYC), summing to 2.4 min.", "Our DFT code, PBEsol+U DFPT permittivity and Born charges with their ground state (40 atoms, 5×5×5 k-mesh, 8×8×8 k-mesh for the field's response in a reduced basis, spin-polarised): 7.6 min on 32 vCPUs (AMD EPYC).", "Our DFT code, PBEsol+U relaxation (40 atoms, 54 k-points, spin-polarised, 6 steps): 62 s on 16 vCPUs (AMD EPYC).", "Our DFT code, PBEsol+U DFPT Γ-point phonons, permittivity and Born charges with their ground state, unfinished (40 atoms, 5×5×5 k-mesh, spin-polarised): 75 min on 32 vCPUs (AMD EPYC).", "Together these used 119 vCPU-hours."]}}